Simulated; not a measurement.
{"formula": "Mg8RuAu2", "space_group": "Immm", "property": "Mössbauer parameters", "of": {"nucleus": "99Ru"}, "method": {"name": "r²SCAN", "program": "dft", "known_error": "In our tests its isomer shifts missed 11 measured ones by 0.06 mm/s on average, of a range of 1.9."}, "notes": ["The parameters are for atoms at rest. Velocities are for the γ ray of 89.4 keV. The coupling is eQVzz, for the excited level's tabulated quadrupole moment Q of +231 mb (Stone, IAEA, INDC(NDS)-0833, 2021).", "The isomer shift is against Ru metal, from the density at the nucleus by a straight line that is fitted to the measured shifts of 11 sites. Four of those are complex ions, which we calculated in salts of our own choice. We haven't compared this nucleus's calculated couplings with measured ones.", "Spin–orbit coupling is left out, which can move the gradients at and beside Au. In our tests it moved some heavy elements' by next to nothing, and Bi's in Bi₂Se₃ by over half.", "Where the asymmetry is near 1, the signs and Vzz's axis say little."], "caution": "Some of these results are doubtful; see the notes after them.", "structure": {"cell": {"a": 4.474, "b": 7.554, "c": 12.155}, "sites": [["Mg", "4g", 0, 0.3041, 0], ["Mg", "4i", 0, 0, 0.138], ["Mg", "8l", 0, 0.2218, 0.3475], ["Ru", "2b", 0, 0.5, 0.5], ["Au", "4j", 0.5, 0, 0.3024]], "relaxed_in": "r²SCAN", "starting_structure": "a calculated one from the Alexandria database"}, "values": {"sites": {"Ru": {"isomer_shift_mm_per_s": -0.47, "quadrupole_coupling_mm_per_s": 0.41, "Vzz_1e21_V_per_m2": 5.33, "asymmetry": 0.92, "Vzz_axis": "along c"}}}, "ground_state": {"method": "r²SCAN", "program": "dft", "energy_above_hull_meV_per_atom": 58, "magnetic_order": "none"}, "notes_on_the_results": {"notes": ["At Ru, a coarser mesh of k-points changes the quadrupole coupling by 0.02 mm/s.", "By Löwdin's projections, Ru's d orbitals hold 8.24 electrons, and dxy + dx²−y² − (dxz + dyz)/2 − dz² is +0.07, with z along the axis of Vzz. These counts move charge from anions to cations, so they compare only between sites with like neighbours, and to about 0.03 electron. A positive imbalance makes Vzz more positive, but uneven p orbitals, which aren't counted, often outweigh it."]}, "run_times": {"this_property": ["r²SCAN single point with electric field gradients, 2 runs (11 atoms): 11 s (480 k-points) and 18 s (1,080 k-points) on 16 vCPUs (AMD EPYC).", "r²SCAN single point (11 atoms, 480 k-points): 13 s on 16 vCPUs (AMD EPYC).", "Together these used 11 vCPU-minutes."]}}